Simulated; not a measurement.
{"subject": "A step of wet etching: the Si–O bond of Si(OH)₃–OSi(OH)₃, attacked in water by water, helped by NH₃, with 3 further water molecules", "context": "The cluster is a free molecule that stands for one site of SiO₂, with no lattice to hold it. The etchant is met in ammonia and the SC-1 clean. Clusters and etchants are crossed systematically, so this needn't be a workable etch, and one step's rate isn't a film's etch rate.", "cluster_smiles": "O[Si](O)(O)[O:2][Si:1](O)(O)O", "etchant_smiles": "[OH2:3].N", "numbered_atoms": "1 is the centre, 2 leaves it, and 3 or an atom like it attacks. Protons on N, O, S and halogens are free to move, so the names are of the starting forms.", "total_charge": 0, "method": {"search": "A learned potential (OrbMol-v2), with a correction for the solvent that we fitted to DFT, searched at random for the complexes, intermediates and saddles, with protons passing directly or by way of the other molecules. It kept only paths on which the named etchant breaks the named bond, though a water may bind the centre too, and which leave the cluster's other bonds whole. So an attack by another of the molecules, on another bond or on a capping group may be faster. Most of that search ran on a quicker network that we taught to copy the potential, which then refined the lowest. All structures are closed shells, so no path by way of radicals, or of the solid's own electrons and holes, was searched.", "structures_and_vibrations": "B3LYP-D4 in PySCF, in a C-PCM continuum of water with SMD's radii (but at least 2 Å for metals), then converged the lowest candidates, followed each saddle downhill to both its ends by relaxations in short steps, and gave the vibrations, by differences of its forces. Its basis is def2-SVP on H to F, and def2-TZVP on heavier atoms without the main groups' f functions, with diffuse functions on N, chalcogens and halogens. Every structure, vibration and energy here is from DFT or beyond. ", "energies": "Final energies are single points by PySCF, in the def2-TZVPD basis with density fitting, in SMD's continuum of water at 25 °C, with SMD18's radii for Br and I and at least 2 Å for each metal. Elements past Kr have def2's scalar-relativistic core potentials, and there is no other relativity, no spin–orbit coupling and no counterpoise correction. The second continuum is C-PCM, with 1.2 times the van der Waals radii (1.32 Å for H, and at least 2.4 Å for metals) and no surface tensions. The values in a vacuum are on the same structures. There most ions with two or more negative charges don't bind their last electrons, which only the basis holds in. CCSD(T) is a composite estimate of its basis limit in a vacuum, with ωB97M-V's solvation energy added: Hartree–Fock in quadruple zeta, MP2's correlation extrapolated from triple and quadruple zeta (both by PySCF), and Psi4's DLPNO-CCSD(T) less its local MP2 in triple zeta, with its normal cut-offs, but for a tight one on pairs and looser ones on triples. The bases are jun-cc-pV(n+d)Z for H, B to F and Al to Cl, cc-pwCVnZ for the d block, and aug-cc-pwCVnZ less its highest diffuse shell for the heavier p block, with core potentials from Cu on. The d block's outer cores and the heavier p block's d shells are correlated, and other cores are frozen. On 14 small reactions of ours, the local approximation was 0.014 eV (0.6% of their mean size) from canonical CCSD(T) on average, and at most 0.04 eV (3%), and bound every complex a little too weakly.", "charges_and_bond_orders": "Charges, Wiberg's bond orders (both in intrinsic atomic orbitals) and frontier levels are ωB97M-V's in SMD. Atoms are numbered by their lines in that point's own structure, and angles are in degrees.", "free_energies": "A free energy adds to each method's energy the zero-point and thermal terms of a rigid rotor and harmonic oscillator, with Grimme's free-rotor entropy for soft modes, at 1 mol/L. Each state is the lowest arrangement that was found for it, with no symmetry number or entropy of conformers, so values are for one bond. Changes of conformer and of hydrogen bonds, the moves of protons away from an intermediate's centre or within the reactants' and products' complexes, and a metal's uptake of water are all taken to be fast.", "barriers_and_rates": "The barrier is the largest rise in free energy along the path, from the separate reactants, their complex, or any intermediate that is reached before that rise's top. B3LYP-D4, with estimated thermal terms, judges which minima off the path are so reached. But where such a minimum seemed deep enough to raise the barrier, and its way in lay within about 30 kJ/mol of that top, ωB97M-V at 25 °C settles it for all methods. Every method's barrier is along the path that is lowest by ωB97M-V, which needn't be its own lowest. Rates are Eyring's, with no tunnelling or recrossing. The continuum is that of pure water at 25 °C at every temperature, which is a rough stand-in for a hot or concentrated bath, and its own entropy is counted in the energy. Bringing molecules together costs a gas's entropy here, so a barrier from the separate reactants probably grows too fast with temperature, by roughly 15 kJ/mol in 100 K, and these rates give no reliable activation energy."}, "known_errors": "These calculations missed their check against measurements, in every method. On 31 measured rates of molecules in water, ωB97M-V's barriers are 13 kJ/mol (17%) off on average, which is over a hundredfold in rate. It orders 49 of 53 clearly different pairs of molecules' rates rightly, but its differences are about as far off as the measured ones are large. Against 19 etch rates of Si, Ge and their compounds, each taken as one site's barrier, it's 27 kJ/mol (30%) off, and orders only 16 of 21 clear pairs rightly, so it doesn't predict selectivities. Its 22 activation energies are 30 kJ/mol (51%) too low on average. No molecule tested an oxidation, fluoride's attack on Si, or any bond of Si or Ge but Si–O, and nothing tested HfO₂, ZrO₂, a low-k film or any III–V compound but AlN. For Si–O bonds, ωB97M-V's barriers are 13 kJ/mol (19%) too high on average for four methylsiloxanes with H₃O⁺ and OH⁻, but 30 (30%) too low against six etch rates of silica. Water's own path also runs in such a bath, so a barrier above water's doesn't mean that this etchant slows the step. In our own tests, three new searches in place of the one, with an earlier and less thorough way of following them up, moved 102 barriers by 4 kJ/mol (6%) on average, 13 of them by over 10, and by at most 26. Converging and vibrating the structures again in a triple-zeta basis on every atom moved 21 smaller cases' barriers by 1.2 kJ/mol (1.4%) on average, and by at most 4. The forces leave out the grid's response. Adding it, on a finer grid, moved 34 structures' free energies by 0.3 kJ/mol on average (0.4% of a typical barrier), and by at most 3.", "separate_reactants": {"about": "The zero of every level is the cluster alone at 1 mol/L, and the etchant together with its waters at 1 mol/L, each in the continuum.", "cluster": {"centre": "Si6", "centre's_charge": 1.98, "centre's_neighbours": [{"atoms": "Si6–O5", "group": "O(Si), which leaves", "length_ang": 1.624, "bond_order": 0.7, "charge": -1.03, "hydrogen_bonds_accepted": 0}, {"atoms": "Si6–O7", "group": "OH", "length_ang": 1.631, "bond_order": 0.75, "charge": -0.92, "hydrogen_bonds_accepted": 0, "angle_from_the_leaving_atom": 113}, {"atoms": "Si6–O8", "group": "OH", "length_ang": 1.633, "bond_order": 0.75, "charge": -0.92, "hydrogen_bonds_accepted": 0, "angle_from_the_leaving_atom": 106}, {"atoms": "Si6–O9", "group": "OH", "length_ang": 1.634, "bond_order": 0.76, "charge": -0.92, "hydrogen_bonds_accepted": 0, "angle_from_the_leaving_atom": 110}], "highest_filled_eV": -11.518, "lowest_empty_eV": 0.468}, "etchant_with_its_waters": {"molecules": "NH₃ + 4 H₂O", "highest_filled_eV": -10.638, "imaginary_modes_counted_as_real_per_cm": ["34i"]}}, "mechanism": "associative: the centre takes a new group, and the bond breaks afterwards", "lowest_path_found": [{"point": "the reactants' complex", "molecules": "Si₂H₅O₇⁻ + NH₄⁺ + 4 H₂O", "free_energy_at_25_C_kJ_per_mol": {"ωB97M-V": 1.9, "PBE0-D3(BJ)": -10.2, "r²SCAN-D4": -16.2, "LC-ωPBE-D3(BJ)": -1.2, "ωB97M-V in C-PCM": 2.2}, "energy_without_thermal_terms_by_ωB97M-V_kJ_per_mol": -78.1, "centre": "Si6", "centre's_charge": 1.91, "centre's_neighbours": [{"atoms": "Si6–O5", "group": "O(Si), which leaves", "length_ang": 1.639, "bond_order": 0.69, "charge": -1.03, "hydrogen_bonds_accepted": 0}, {"atoms": "Si6–O7", "group": "O", "length_ang": 1.589, "bond_order": 0.91, "charge": -1.03, "hydrogen_bonds_accepted": 3, "angle_from_the_leaving_atom": 114}, {"atoms": "Si6–O8", "group": "OH", "length_ang": 1.651, "bond_order": 0.73, "charge": -0.92, "hydrogen_bonds_accepted": 0, "angle_from_the_leaving_atom": 108}, {"atoms": "Si6–O9", "group": "OH", "length_ang": 1.664, "bond_order": 0.69, "charge": -0.89, "hydrogen_bonds_accepted": 1, "angle_from_the_leaving_atom": 103}]}, {"point": "saddle 1", "what": "Between the two ends of its descents, Si6–O10 forms and H22 moves from O10 to N11.", "unstable_mode_per_cm": "398i", "that_mode_mostly_changes": ["N11–H22", "O10–H22"], "free_energy_at_25_C_kJ_per_mol": {"ωB97M-V": 48.8, "PBE0-D3(BJ)": 43.1, "r²SCAN-D4": 33.6, "LC-ωPBE-D3(BJ)": 48.2, "ωB97M-V in C-PCM": 52.5}, "energy_without_thermal_terms_by_ωB97M-V_kJ_per_mol": -33.5, "centre": "Si6", "centre's_charge": 1.89, "centre's_neighbours": [{"atoms": "Si6–O5", "group": "O(Si), which leaves", "length_ang": 1.643, "bond_order": 0.67, "charge": -1.02, "hydrogen_bonds_accepted": 0}, {"atoms": "Si6–O7", "group": "OH", "length_ang": 1.712, "bond_order": 0.61, "charge": -0.89, "hydrogen_bonds_accepted": 1, "angle_from_the_leaving_atom": 95}, {"atoms": "Si6–O8", "group": "OH", "length_ang": 1.659, "bond_order": 0.74, "charge": -0.91, "hydrogen_bonds_accepted": 0, "angle_from_the_leaving_atom": 118}, {"atoms": "Si6–O9", "group": "OH", "length_ang": 1.672, "bond_order": 0.7, "charge": -0.89, "hydrogen_bonds_accepted": 1, "angle_from_the_leaving_atom": 120}, {"atoms": "Si6–O10", "group": "OH₂", "length_ang": 2.072, "bond_order": 0.32, "charge": -0.75, "hydrogen_bonds_accepted": 1, "angle_from_the_leaving_atom": 83}], "other_changing_bonds": [{"atoms": "O10–H22", "length_ang": 1.139, "bond_order": 0.5}, {"atoms": "N11–H22", "length_ang": 1.384, "bond_order": 0.36}]}, {"point": "intermediate 1", "what": "an adduct", "molecules": "Si₂H₇O₈⁻ + NH₄⁺ + 3 H₂O", "free_energy_at_25_C_kJ_per_mol": {"ωB97M-V": 37.2, "PBE0-D3(BJ)": 33.6, "r²SCAN-D4": 24.4, "LC-ωPBE-D3(BJ)": 36.1, "ωB97M-V in C-PCM": 40.9}, "energy_without_thermal_terms_by_ωB97M-V_kJ_per_mol": -60.3, "centre": "Si6", "centre's_charge": 1.86, "centre's_neighbours": [{"atoms": "Si6–O5", "group": "O(Si), which leaves", "length_ang": 1.679, "bond_order": 0.63, "charge": -1.03, "hydrogen_bonds_accepted": 0}, {"atoms": "Si6–O7", "group": "OH", "length_ang": 1.789, "bond_order": 0.52, "charge": -0.85, "hydrogen_bonds_accepted": 2, "angle_from_the_leaving_atom": 89}, {"atoms": "Si6–O8", "group": "OH", "length_ang": 1.685, "bond_order": 0.7, "charge": -0.92, "hydrogen_bonds_accepted": 0, "angle_from_the_leaving_atom": 117}, {"atoms": "Si6–O9", "group": "OH", "length_ang": 1.696, "bond_order": 0.66, "charge": -0.89, "hydrogen_bonds_accepted": 1, "angle_from_the_leaving_atom": 121}, {"atoms": "Si6–O10", "group": "OH", "length_ang": 1.788, "bond_order": 0.55, "charge": -0.9, "hydrogen_bonds_accepted": 1, "angle_from_the_leaving_atom": 92}]}, {"point": "saddle 2", "what": "Between the two ends of its descents, Si6–O5 breaks.", "unstable_mode_per_cm": "179i", "that_mode_mostly_changes": ["O5–Si6"], "free_energy_at_25_C_kJ_per_mol": {"ωB97M-V": 53.9, "PBE0-D3(BJ)": 50.7, "r²SCAN-D4": 44.5, "LC-ωPBE-D3(BJ)": 55.6, "ωB97M-V in C-PCM": 55.7}, "energy_without_thermal_terms_by_ωB97M-V_kJ_per_mol": -30.1, "centre": "Si6", "centre's_charge": 1.9, "centre's_neighbours": [{"atoms": "Si6–O5", "group": "O(Si), which leaves", "length_ang": 2.301, "bond_order": 0.22, "charge": -1.06, "hydrogen_bonds_accepted": 1}, {"atoms": "Si6–O7", "group": "OH", "length_ang": 1.684, "bond_order": 0.67, "charge": -0.95, "hydrogen_bonds_accepted": 0, "angle_from_the_leaving_atom": 173}, {"atoms": "Si6–O8", "group": "OH", "length_ang": 1.656, "bond_order": 0.73, "charge": -0.93, "hydrogen_bonds_accepted": 0, "angle_from_the_leaving_atom": 78}, {"atoms": "Si6–O9", "group": "OH", "length_ang": 1.671, "bond_order": 0.67, "charge": -0.88, "hydrogen_bonds_accepted": 1, "angle_from_the_leaving_atom": 80}, {"atoms": "Si6–O13", "group": "OH", "length_ang": 1.644, "bond_order": 0.76, "charge": -0.93, "hydrogen_bonds_accepted": 0, "angle_from_the_leaving_atom": 87}]}, {"point": "the products' complex", "molecules": "SiH₃O₄⁻ + SiH₄O₄ + NH₄⁺ + 3 H₂O", "free_energy_at_25_C_kJ_per_mol": {"ωB97M-V": 17.7, "PBE0-D3(BJ)": 5.5, "r²SCAN-D4": 1.4, "LC-ωPBE-D3(BJ)": 17.0, "ωB97M-V in C-PCM": 20.8}, "energy_without_thermal_terms_by_ωB97M-V_kJ_per_mol": -64.4, "centre": "Si6", "centre's_charge": 1.93, "centre's_neighbours": [{"atoms": "Si6–O5", "group": "O(Si), which leaves", "length_ang": 3.553, "bond_order": 0, "charge": -1.08, "hydrogen_bonds_accepted": 2}, {"atoms": "Si6–O7", "group": "OH", "length_ang": 1.642, "bond_order": 0.72, "charge": -0.91, "hydrogen_bonds_accepted": 1}, {"atoms": "Si6–O8", "group": "OH", "length_ang": 1.633, "bond_order": 0.76, "charge": -0.94, "hydrogen_bonds_accepted": 1}, {"atoms": "Si6–O9", "group": "OH", "length_ang": 1.641, "bond_order": 0.74, "charge": -0.92, "hydrogen_bonds_accepted": 0}, {"atoms": "Si6–O13", "group": "OH", "length_ang": 1.63, "bond_order": 0.77, "charge": -0.94, "hydrogen_bonds_accepted": 0}]}], "barrier": {"at_25_C_kJ_per_mol": {"ωB97M-V": 53.9, "PBE0-D3(BJ)": 61.0, "r²SCAN-D4": 60.7, "LC-ωPBE-D3(BJ)": 56.8, "ωB97M-V in C-PCM": 55.7}, "range_over_the_methods_kJ_per_mol": 7.1, "that_range_as_percent_of_ωB97M-V's_barrier": 13, "by_ωB97M-V_it_runs": "from the separate reactants to saddle 2", "its_parts_by_ωB97M-V_kJ_per_mol": {"energy_in_a_vacuum": -49.1, "the_continuum": 19.1, "zero_point_energy": 20.5, "thermal_enthalpy": -6.7, "minus_T_times_entropy": 70.2}, "the_same_rise_by_the_structures'_B3LYP-D4_kJ_per_mol": 48.5}, "rates": [{"celsius": 25, "barrier_by_ωB97M-V_kJ_per_mol": 53.9, "log10_of_the_rate_per_second_with_1_mol_per_L_of_etchant": {"ωB97M-V": 3.4, "PBE0-D3(BJ)": 2.1, "r²SCAN-D4": 2.2, "LC-ωPBE-D3(BJ)": 2.8, "ωB97M-V in C-PCM": 3.0}, "log10_of_the_dilute_rate_constant_from_the_separate_reactants_by_ωB97M-V_L_per_mol_s": 3.4}, {"celsius": 80, "barrier_by_ωB97M-V_kJ_per_mol": 66.6, "log10_of_the_rate_per_second_with_1_mol_per_L_of_etchant": {"ωB97M-V": 3.0, "PBE0-D3(BJ)": 3.5, "r²SCAN-D4": 3.8, "LC-ωPBE-D3(BJ)": 2.8, "ωB97M-V in C-PCM": 2.7}}], "net_reaction": {"about": "That bond's reaction with the neutral reagent, between separate molecules in the continuum with no explicit water, each at 1 mol/L but for water, which is pure. Against eight measured equilibria, ωB97M-V's net reactions are 28 kJ/mol (109%) too favourable for the four in which HF replaces a borate's OH, and 6 (47%) off on average for the rest.", "smiles": "O + O[Si](O)(O)O[Si](O)(O)O >> O[Si](O)(O)O + O[Si](O)(O)O", "free_energy_at_25_C_kJ_per_mol": {"ωB97M-V": 0.0, "PBE0-D3(BJ)": 0.2, "r²SCAN-D4": -0.7, "LC-ωPBE-D3(BJ)": 1.8, "CCSD(T)": 1.7, "ωB97M-V in C-PCM": 1.0}, "energy_without_thermal_terms_by_ωB97M-V_kJ_per_mol": 18.4}, "starts_in_the_search": 10808, "series": ["Si–OSi(OH)₃, with OH or F on the centre, in which what changes is the number of F groups on the centre", "Si(OH)–OSi(OH)₃, with OH or OSi(OH)₃ on the centre, in which what changes is the number of OSi(OH)₃ groups on the centre", "Si(OH)₃ bound to another Si through O, in which what changes is the group that leaves", "Si(OH)₃ bound to a glass's dopant through O, in which what changes is the group that leaves", "Si–OSi(OH)₃, with OH or CH₃ on the centre, in which what changes is the number of CH₃ groups on the centre", "M(OH)₃–OM(OH)₃, in which what changes is the element M", "M(OH)₃–OSi(OH)₃, in which what changes is the element M", "Si(OH)₃–OSi(OH)₃ with each etchant"], "structures_ang": {"the separate cluster": ["O -1.557 0.473 2.389", "Si -0.546 -0.387 1.442", "O -1.241 -1.705 0.764", "O 0.661 -0.760 2.476", "O -0.027 0.503 0.187", "Si 0.542 0.548 -1.333", "O -0.601 0.223 -2.450", "O 1.672 -0.627 -1.416", "O 1.112 2.045 -1.658", "H -2.380 0.815 2.008", "H -1.608 -2.391 1.341", "H 1.400 -1.299 2.157", "H -1.300 0.872 -2.620", "H 2.145 -0.771 -2.250", "H 1.728 2.463 -1.038"], "the reactants' complex": ["O -1.336 -0.954 1.997", "Si -1.460 -2.038 0.780", "O -0.578 -3.363 1.130", "O -3.034 -2.474 0.663", "O -0.964 -1.370 -0.622", "Si 0.055 -0.344 -1.393", "O 0.125 1.104 -0.743", "O -0.448 -0.189 -2.958", "O 1.502 -1.165 -1.358", "O 2.023 -2.648 0.971", "N -0.171 3.295 -2.157", "O -1.588 1.578 1.226", "O 1.432 -0.585 2.716", "O 2.025 1.553 1.071", "H -1.515 0.005 1.771", "H 0.409 -3.231 1.090", "H -3.290 -3.109 -0.023", "H 1.967 -2.172 0.113", "H -0.506 -0.990 -3.499", "H 2.277 -0.715 -1.726", "H 1.942 -1.926 1.643", "H -1.167 3.485 -2.308", "H -0.048 2.380 -1.579", "H 0.288 3.201 -3.069", "H 0.245 4.089 -1.658", "H -2.456 1.785 0.849", "H -0.976 1.462 0.441", "H 0.467 -0.697 2.595", "H 1.653 0.213 2.174", "H 1.319 1.419 0.376", "H 1.812 2.402 1.487"], "saddle 1": ["O 0.442 -0.845 -2.339", "Si -0.774 -0.019 -1.639", "O -1.989 -1.062 -1.281", "O -1.197 1.081 -2.779", "O -0.312 0.744 -0.288", "Si -0.039 0.820 1.331", "O -1.654 1.229 1.729", "O 0.624 2.215 1.937", "O -0.027 -0.576 2.252", "O 1.880 0.254 0.795", "N 2.682 1.322 -1.343", "O -3.681 -0.037 0.501", "O 1.642 -2.300 -0.392", "O -0.917 -2.860 0.711", "H 0.944 -1.451 -1.731", "H -2.702 -0.713 -0.673", "H -1.921 1.693 -2.582", "H -1.825 1.337 2.675", "H 1.583 2.314 1.857", "H 0.830 -1.022 2.313", "H 2.573 0.312 1.472", "H 2.273 0.759 -0.148", "H 2.283 2.254 -1.477", "H 3.698 1.406 -1.428", "H 2.351 0.734 -2.113", "H -4.289 0.628 0.144", "H -2.988 0.477 0.998", "H 1.844 -1.488 0.125", "H 0.825 -2.653 0.027", "H -0.778 -2.148 1.368", "H -1.381 -2.403 -0.020"], "intermediate 1": ["O -2.197 0.659 -2.263", "Si -1.153 -0.207 -1.338", "O -0.106 -0.964 -2.345", "O -2.025 -1.332 -0.531", "O -0.362 0.766 -0.322", "Si 0.397 0.917 1.169", "O 1.904 0.320 0.412", "O 1.171 2.378 1.493", "O 0.450 -0.392 2.246", "O -1.114 1.444 1.969", "N 2.140 1.151 -2.154", "O -3.069 -0.386 1.734", "O 1.774 -2.129 -0.802", "O -0.169 -2.877 1.089", "H -1.855 1.419 -2.756", "H 0.608 -1.487 -1.884", "H -2.506 -1.016 0.287", "H 2.682 0.397 0.982", "H 0.638 2.985 2.025", "H -0.240 -0.342 2.924", "H -1.515 2.219 1.553", "H 1.506 0.510 -2.652", "H 2.131 0.885 -1.122", "H 3.085 1.068 -2.542", "H 1.810 2.114 -2.274", "H -3.914 0.077 1.636", "H -2.388 0.330 1.882", "H 1.932 -1.273 -0.328", "H 1.187 -2.611 -0.178", "H 0.092 -2.063 1.577", "H -0.893 -2.561 0.513"], "saddle 2": ["O -2.092 1.691 -1.608", "Si -0.833 1.559 -0.548", "O -0.722 2.949 0.364", "O 0.446 1.463 -1.587", "O -0.922 0.369 0.495", "Si -0.162 0.073 2.647", "O 0.382 -0.332 4.188", "O -1.705 -0.523 2.747", "O 0.980 -0.816 1.813", "O 0.244 -0.097 -3.863", "N -0.796 -2.142 -0.425", "O 2.344 -0.045 -0.396", "O 0.044 1.703 2.693", "O 1.446 -2.002 -2.183", "H -2.975 1.830 -1.235", "H -0.438 3.776 -0.050", "H 1.236 1.003 -1.200", "H -0.110 0.052 4.927", "H -2.176 -0.351 1.915", "H 1.583 -1.296 2.403", "H 0.236 0.532 -3.103", "H -0.690 -0.279 -4.045", "H 0.015 -2.194 -1.083", "H -1.653 -2.410 -0.919", "H -0.877 -1.139 -0.055", "H 1.889 -0.301 0.448", "H 3.226 0.269 -0.147", "H -0.224 2.242 1.919", "H -0.647 -2.788 0.354", "H 1.916 -1.369 -1.597", "H 1.036 -1.424 -2.867"], "the products' complex": ["O -2.221 2.265 -3.078", "Si -1.203 1.772 -1.871", "O -1.126 2.994 -0.725", "O 0.230 1.685 -2.673", "O -1.615 0.445 -1.105", "Si 0.188 0.794 1.936", "O 1.591 0.167 1.357", "O -1.123 0.018 1.349", "O 0.250 0.591 3.563", "O -0.744 -2.700 1.145", "N -0.110 -1.735 -1.542", "O 2.087 0.170 -1.343", "O 0.164 2.382 1.567", "O 1.913 -2.467 1.711", "H -3.143 2.429 -2.833", "H -0.891 3.880 -1.040", "H 0.952 1.190 -2.216", "H 1.765 -0.801 1.529", "H -1.365 0.210 0.360", "H -0.520 0.854 4.089", "H -1.408 -3.274 1.554", "H -1.024 -1.770 1.325", "H 0.854 -1.364 -1.564", "H -0.301 -2.268 -2.394", "H -0.769 -0.898 -1.453", "H 1.991 0.248 -0.363", "H 3.031 0.278 -1.530", "H -0.305 2.664 0.741", "H -0.242 -2.335 -0.711", "H 2.129 -2.715 2.623", "H 0.963 -2.712 1.592"]}, "run_times": ["search by a learned potential (OrbMol-v2) plus a model of solvation (31 atoms): 759 s on 32 vCPUs (AMD EPYC).", "convergence of saddles, with the descents to their ends, by B3LYP-D4 in C-PCM water, in PySCF, 2 runs (31 atoms): 644 to 839 s each on 16 vCPUs (AMD EPYC).", "relaxation of the lowest candidates by B3LYP-D4 in C-PCM water, in PySCF, 3 runs (31 atoms): 458 to 585 s each on 16 vCPUs (AMD EPYC, Intel Xeon).", "vibrations by B3LYP-D4 in C-PCM water, in PySCF, 5 runs (31 atoms): 758 to 1,021 s each on 32 vCPUs (AMD EPYC, Intel Xeon).", "search by a learned potential (OrbMol-v2) plus a model of solvation, 2 runs (15 to 16 atoms): 152 to 433 s each on 16 vCPUs (AMD EPYC).", "relaxation of the lowest candidates by B3LYP-D4 in C-PCM water, in PySCF (15 atoms): 308 s on 8 vCPUs (Intel Xeon).", "vibrations by B3LYP-D4 in C-PCM water, in PySCF (15 atoms): 172 s on 16 vCPUs (AMD EPYC).", "relaxation of the lowest candidates by B3LYP-D4 in C-PCM water, in PySCF, 3 runs (3 to 16 atoms): 17 to 155 s each on 4 vCPUs (AMD EPYC).", "vibrations by B3LYP-D4 in C-PCM water, in PySCF, 3 runs (3 to 16 atoms): 7 to 267 s each on 4 vCPUs (AMD EPYC).", "search by a learned potential (OrbMol-v2) plus a model of solvation, 2 runs (3 to 9 atoms): 10 to 208 s each on 4 vCPUs (AMD EPYC).", "def2-TZVPD single points in PySCF, in four functionals in SMD water, and in ωB97M-V also in C-PCM and a vacuum, 5 runs (31 atoms): 746 to 1,050 s each on 8 vCPUs (AMD EPYC, Intel Xeon).", "def2-TZVPD single points in PySCF, in four functionals in SMD water, and in ωB97M-V also in C-PCM and a vacuum, 4 runs (3 to 16 atoms): 18 to 320 s each on 4 vCPUs (AMD EPYC, Intel Xeon)."]}